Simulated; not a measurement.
{"formula": "Ce3FeAlS7", "space_group": "P6_3", "property": "orbital make-up of the electronic states", "method": {"name": "r²SCAN, with Löwdin's projections of the states", "program": "our DFT code", "known_error": "In our tests on 61 crystals, our DFT code and VASP agreed within 0.05 eV on a centre and 1 point on a share nine times in ten, but another choice of orbitals often changes a share by 10 to 60% of itself, and typically moves a centre by 0.1 eV, or by 0.3 for an early metal's d and 0.7 for a metal's p."}, "notes": ["Our DFT code projects the states on free atoms' orbitals, made orthogonal by Löwdin's method, and our own script averages over energy, so counts and shares are approximate.", "A shell's centre is the mean energy of the middle 80% of its filled states, over all its element's atoms, and its marks are the means around their 10% and 90% points. Its count includes its share of the bonds, so a formally empty shell has one too.", "Energies are from the valence-band top, and states are counted down to −12 eV, or −17 for Ce 5d, Al 3p and S 3p. A shell may have gaps between its marks, so its centre is a mean and needn't be a level. Weight in a distant band can pull a mark far out, and the centre too.", "The shares of the highest filled and the lowest empty state are means over any states that are degenerate with them. Those within 0.3 eV can differ, since a flatter band nearby can outweigh that state.", "The rest of the states lies in shells that aren't named, such as most elements' outer s, or in no orbital, as between the atoms. Most metals' empty p shells aren't projected on, so their neighbours' counts and shares take in part of that weight.", "The d shell of Ce is wide enough to take in part of the neighbours' states, so its weight in the filled states can be too high.", "These states are calculated without spin–orbit coupling, which would split Ce 4f.", "The remaining notes are on the crystal's structure and ground state.", "r²SCAN leaves the 4f electron of trivalent Ce at the Fermi level, which can make an insulator a metal. A partly filled 4f shell has several states in r²SCAN, and a calculation can end in one that is up to 0.1 eV per atom above the lowest.", "Beside the open 4f shell of trivalent Ce, Eu or Yb, the gap in r²SCAN usually opens at the 4f levels, and was 4 to 8 times too narrow in our tests on five oxides.", "r²SCAN can choose the wrong magnetic order, or give one to a crystal that really has none."], "caution": "The crystal's structure or ground state is in some doubt; see the notes after the results.", "values": {"filled_shells": {"Ce 5d": {"electrons_per_atom": 1.7, "centre_eV": null, "lower_mark_eV": null, "upper_mark_eV": -2.2}, "Ce 4f": {"electrons_per_atom": 1.2, "centre_eV": -0.35, "lower_mark_eV": -2.6, "upper_mark_eV": 0.0}, "Fe 3d": {"electrons_per_atom": 6.4, "centre_eV": -3.43, "lower_mark_eV": -5.2, "upper_mark_eV": -0.7}, "Al 3p": {"electrons_per_atom": 1.6, "centre_eV": null, "lower_mark_eV": null, "upper_mark_eV": -3.1}, "S 3p": {"electrons_per_atom": 4.7, "centre_eV": -3.36, "lower_mark_eV": -5.2, "upper_mark_eV": -1.9}}, "shares_within_0.3_eV_of_the_valence_band_top_percent": {"Ce 4f": 91, "Fe 3d": 5, "S 3p": 3, "Ce 5d": 1, "the rest": 1}, "shares_within_0.3_eV_of_the_conduction_band_bottom_percent": {"Fe 3d": 59, "Ce 4f": 22, "S 3p": 8, "Ce 5d": 6, "the rest": 4}, "shares_of_the_highest_filled_state_percent": {"Ce 4f": 95, "S 3p": 3, "Ce 5d": 1, "the rest": 1}, "shares_of_the_lowest_empty_state_percent": {"Fe 3d": 61, "Ce 4f": 18, "Ce 5d": 10, "S 3p": 7, "the rest": 4}}, "structure": {"cell": {"a": 10.041, "c": 6.113}, "sites": [["Ce", "6c", 0.1444, 0.3741, 0], ["Fe", "2a", 0, 0, 0.3035], ["Al", "2b", "1/3", "2/3", 0.422], ["S", "2b", "1/3", "2/3", 0.7856], ["S", "6c", 0.0913, 0.2307, 0.5613], ["S", "6c", 0.0983, 0.5778, 0.2759]], "relaxed_in": "r²SCAN", "starting_structure": "a calculated one from the Materials Project"}, "ground_state": {"method": "r²SCAN", "program": "our DFT code", "energy_above_hull_meV_per_atom": 0, "magnetic_order": "ferrimagnetic"}, "notes_on_the_results": {"notes": ["Part of Ce 5d lies far down, among the s bands, which pull its lower mark down to −12.9 eV, and can pull its centre too, which comes out at −4.67 eV, so neither is given as a value.", "Part of Al 3p lies far down, among the s bands, which pull its lower mark down to −13.1 eV, and can pull its centre too, which comes out at −7.35 eV, so neither is given as a value.", "The remaining notes are on the crystal's structure and ground state.", "One compound that might be among its lowest competing phases, Ce₆Al₃S₁₄ (from Alexandria, space group P3, with 23 atoms in its primitive cell), went uncalculated, so the energy above the hull may be too low.", "Its opposed Ce and Fe moments are equal, as in an antiferromagnet, and it counts as ferrimagnetic only because the cell that was calculated lacks the symmetry that relates their sites in the structure that is given.", "In its magnetic order, a distortion strains the crystal by up to 0.6% and shifts atoms by up to 0.05 Å, which is averaged out in the structure that is given."]}, "run_times": {"this_property": ["Our DFT code, r²SCAN single point with density of states, with its SCF unconverged (24 atoms, 80 k-points, 441-point k-mesh for the density of states, spin-polarised): 17 min on 16 vCPUs (AMD EPYC).", "Our DFT code, r²SCAN single point with density of states (24 atoms, 80 k-points, 441-point k-mesh for the density of states, spin-polarised): 20 min on 32 vCPUs (AMD EPYC).", "Together these used 15 vCPU-hours."]}}